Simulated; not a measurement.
{"formula": "Y2Mg17", "space_group": "R-3m", "property": "surface energy and work function", "of": {"face": "(0 0 0 1)", "terminations": ["Y2Mg6, with Mg at 1.50 Å beneath it as cut", "Mg, with 3 Mg at 0.80 Å beneath it as cut"]}, "method": {"name": "r²SCAN on a slab", "program": "dft", "known_error": "In our r²SCAN tests, work functions were 0.2 eV too low on average and up to 0.7 (37 faces of 16 crystals), and five elements' mean surface energies within 21% of measurement; compounds' are untested."}, "notes": ["The surface stress is rough: in our test on one face of a metal, it went from 0.8 to 1.9 N/m with the mesh and the thickness.", "The cut breaks 27.8 Mg–Mg (2.98 to 3.45 Å) and 14.5 Y–Mg (3.49 to 4.01 Å) bonds per nm², for the two new faces together.", "The slab's two sides differ, so its energy and stress are their means, and any pair of numbers is in the order of the terminations.", "The slab is bare and stoichiometric. A learned potential (PET-OMat) chose its cut and starting positions, from which r²SCAN relaxed it, with its middle held. A reconstruction may have been missed, and no other thickness was tried."], "values": {"mean_surface_energy_J_per_m2": 0.78, "work_function_eV": [3.89, 3.86], "mean_tensile_surface_stress_averaged_over_directions_N_per_m": 0.6, "outer_atoms_move_out_from_slab_middle_A": [{"Y": {"least": -0.73, "greatest": -0.37}, "Mg": 0.13}, {"Mg": -0.26}]}, "structure": {"cell": {"a": 10.183, "c": 15.167}, "sites": [["Y", "6c", 0, 0, 0.3295], ["Mg", "6c", 0, 0, 0.0992], ["Mg", "9d", 0.5, 0, 0.5], ["Mg", "18f", 0.3044, 0, 0], ["Mg", "18h", 0.1628, 0.8372, 0.4855]], "relaxed_in": "r²SCAN", "starting_structure": "a calculated one from the Alexandria database", "slab": {"atoms": 57, "thickness_A": 15.2, "surface_cell": {"a": 10.18, "b": 10.18, "gamma": 120.0}}}, "ground_state": {"method": "r²SCAN", "program": "dft", "energy_above_hull_meV_per_atom": 14, "magnetic_order": "none"}, "notes_on_the_results": {"notes": ["Another cut of this face gives 0.79 J/m², as the mean of its two sides."]}, "run_times": {"this_property": ["The learned potential PET-OMat, first guess at the structure, which DFT may not use (19 atoms): 10 s on 4 vCPUs (AMD EPYC).", "The learned potential PET-OMat, screening and relaxations of candidate slabs, 3 runs (at most 112 atoms): from 2.6 min (1 face) to 5.1 min (12 faces) on 16 vCPUs (AMD EPYC), summing to 11 min.", "r²SCAN relaxation in a fixed cell, 7 runs (cell with vacuum): from 75 s (38 atoms, 20 k-points, 4 steps) to 2.9 min (76 atoms, 10 k-points, 5 steps) on 16 vCPUs (Intel Xeon), summing to 12 min.", "r²SCAN single point, 12 runs: from 30 s (19 atoms, 441 k-points) to 2.4 min (76 atoms, 21 k-points, cell with vacuum) on 16 vCPUs (Intel Xeon), summing to 15 min.", "Together these used 10 vCPU-hours.", "These runs were for 7 cuts of its faces together."]}}